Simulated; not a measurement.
{"formula": "Y2Mo4O15", "space_group": "P2_1/c", "property": "point defect", "of": {"defect": "O vacancy", "site": ["O", "4e", 0.2814, 0.6529, 0.0821]}, "method": {"name": "r²SCAN supercell at one k-point, searched from several starting structures in PBEsol, corrected for its size, and set against HSE06's band edges", "program": "VASP 6.6.1, with our DFT code for the band edges and the permittivity, and pydefect 0.10.1 for the correction", "known_error": "Seven anion vacancies' levels were 0.6 eV from measured ones on average; formation energies were 0.5 eV off for Schottky and Frenkel pairs, nearly all in halides, and a like calculation of neutral oxygen vacancies was 0.8 eV off."}, "notes": ["The remaining notes are on the crystal's structure and ground state.", "In a wide-gap oxide of Ti, V, Nb, Ta, Mo or W, the gap in r²SCAN is typically 0 to 15% below the measured edge of absorption, by our tests."], "caution": "Some of these results are doubtful; see the notes after them.", "structure": {"cell": {"a": 6.818, "b": 9.605, "c": 10.587, "beta": 105.27}, "sites": [["Y", "4e", 0.2892, 0.0231, 0.7246], ["Mo", "4e", 0.1196, 0.0962, 0.1551], ["Mo", "4e", 0.4195, 0.7435, 0.9893], ["O", "2a", 0, 0, 0], ["O", "4e", 0.0523, 0.0292, 0.2914], ["O", "4e", 0.1108, 0.2227, 0.6461], ["O", "4e", 0.2557, 0.6352, 0.3843], ["O", "4e", 0.2814, 0.6529, 0.0821], ["O", "4e", 0.3767, 0.0567, 0.1812], ["O", "4e", 0.3802, 0.168, 0.9006], ["O", "4e", 0.4791, 0.1266, 0.6039]], "relaxed_in": "r²SCAN", "starting_structure": "a measured one from the Crystallography Open Database"}, "values": {"host_band_gap_eV": 4.8, "stable_charges": [2, 1, 0], "further_charges_may_be_stable": true, "transition_levels": [{"charges": "+2/+1", "above_valence_band_eV": 2.85, "below_conduction_band_eV": 1.95, "kind": "electron localised at the defect"}, {"charges": "+1/0", "above_valence_band_eV": null, "below_conduction_band_eV": null}], "formation_energy_with_fermi_level_at_valence_band_top_eV": {"+2": -4.57, "+1": -1.72, "0": null}, "formation_energy_with_fermi_level_in_mid_gap_eV": 0.23, "growth_for_these_energies": {"favours_the_defect": "most", "chemical_potentials_from_elements_at_0_K_eV": {"O": -1.67}, "in_equilibrium_with": ["solid Y₂Mo₃O₁₂ (structure by analogy)", "solid Mo₄O₁₁ from OQMD"]}, "opposite_growth": {"chemical_potentials_from_elements_at_0_K_eV": {"O": -1.1}, "in_equilibrium_with": ["O₂ gas at 1000 K and 1 bar"], "adds_to_formation_energy_eV": 0.57}, "unpaired_electrons": {"+2": 0, "+1": 1}, "capture_of_a_carrier": {"charge_before": 1, "captures": "hole", "zero_phonon_line_eV": 2.85, "relaxation_energy_eV": 1.01, "mean_phonon_energy_meV": 87, "huang_rhys_factor": 11.6, "classical_barrier_to_nonradiative_capture_eV": 0.84, "emission_peak_if_radiative_eV": 1.84, "emission_width_at_300_K_eV": 0.72}}, "ground_state": {"method": "r²SCAN", "program": "our DFT code", "energy_above_hull_meV_per_atom": 0, "magnetic_order": "none"}, "notes_on_the_results": {"notes": ["Charges from +2 to 0 were calculated, in a supercell of 84 atoms whose images lie 11.0 Å apart. There, at one mean-value k-point, away from Γ, VASP relaxed eight defect structures with PBEsol, and then, with r²SCAN, the best at each charge that the defect held. A relaxation stops, often at its first step in the second functional, once it is predicted to gain under 4 meV more in the first or 8 meV in the second, and that gain is counted. One that runs out of steps may have up to 50 meV left. The size correction (after Kumagai and Oba) uses a static permittivity of 8.0 to 9.1 by axis. Of three sites it is on the one that is lowest at a charge of +2, by 0.67 and 0.98 eV in PBEsol. Its other charges were started only there, and on another site its levels may differ. Of the eight sites that O has, only three were calculated.", "Aligned by the mean electrostatic potential, HSE06's valence-band top lies 0.69 eV below r²SCAN's, and its conduction-band bottom 0.35 eV above r²SCAN's, whose gap is 3.76 eV with the supercell's settings. Unless it is said below, a deep level stays put while those edges move, so its depth changes by that edge's shift.", "At the level (+2/+1) the electron is localised on a single Mo (one with 5 O neighbours). Its energy is taken from the orbital that it fills, in the distorted cell with that orbital empty, since r²SCAN would spread it out, and moves with the conduction-band bottom from r²SCAN to HSE06. The level (+1/0) isn't given: a further electron may well be held like the one before it, but this method can't show how deeply. It isn't known whether the defect can turn negative.", "At a charge of +2, one O atom nearby moves 3.1 Å, into the empty site (so that the vacancy is then on that atom's site), and then has 1 Mo at 1.73 Å and 1 Y at 2.32 Å. At a charge of +1 the defect has the localised electron. 65% of its orbital is on one Mo, with 15% on one O nearby. The Mo's 5 bonds to O, of 1.72 to 2.33 Å, lengthen by between 0.00 and 0.08 Å.", "At a charge of +1 the defect can capture a hole from the valence-band top, which frees 2.85 eV. The atoms then move, by 2.2 amu^½ Å in mass-weighted distance, and give 1.01 eV to phonons, so the emission peaks at 1.84 eV. Of that relaxation, 0.41 eV is the correction for the cell's size, mostly for the ions' polarisation beyond it. The motion and its forces are only those within the cell. By the forces that set off that motion, the phonons' mean energy is 87 meV, and so the Huang–Rhys factor is 12. That makes the band 0.70 eV wide at half its height in the cold, and 0.72 eV at 300 K. The two states' parabolas cross 0.84 eV up, which is the classical barrier to capture without light. Any error in HSE06's gap passes into these energies. Stiff modes rule the phonons' mean energy, so the Huang–Rhys factor is a lower bound. The hole is taken from its band's edge, though by this method it first traps itself in this crystal, by 0.76 eV, which would lower the zero-phonon line by as much. In our tests in GaN, this method's emission peaks were 0.15 to 0.9 eV too low.", "These further numbers aren't settled. By r²SCAN's own states, at +2, +1 and 0, without the trapped one, (+1/0) lies 0.07 eV inside the conduction band.", "By this method an electron also traps itself in the perfect crystal, by 0.68 eV, so no more than the rest of its depth binds it to the defect.", "These numbers aren't settled, and are only for information. With the Fermi level at the valence-band top, the formation energy came out at 2.83 eV or less at a charge of 0. A bound isn't a run's energy, but that of the next charge with a weakly bound carrier added.", "O₂ is taken as no richer than at 1000 K and 1 bar, and all else is at 0 K. With the Fermi level less than 2.28 eV above the valence-band top its energy is below zero, so it would form until it had pushed the Fermi level back.", "At a charge of +2 the vacancy has moved from the site that is named to a neighbouring one, which may be of another kind. Only the nearest neighbours are listed, so longer bonds may be left out. In such a compound of Mo, HSE06's gap may be too wide as well as too narrow, and the levels' depths err with it. The edges' error also passes into the formation energies of charged states, and of those with a shallow or localised carrier."]}, "run_times": {"this_property": ["Our DFT code, r²SCAN single point (42 atoms, 20 k-points): 65 s on 4 vCPUs (Intel Xeon Platinum 8259CL).", "Our DFT code, HSE06 single point with band energies (42 atoms, 12 k-points, bands at 2 k-points): 2.4 min on 32 vCPUs (AMD EPYC).", "Our DFT code, r²SCAN single point with band energies (42 atoms, 36 k-points, bands at 4 k-points): 15 s on 16 vCPUs (AMD EPYC).", "Our DFT code, r²SCAN DFPT Γ-point phonons, permittivity and Born charges with their ground state (42 atoms, 20 k-points, further k-points of its own for the field's response): 2.8 min on 16 vCPUs (AMD EPYC).", "pydefect, finite-size charge corrections, 14 runs: 2 to 4 s each on 4 vCPUs, summing to 38 s.", "Its runs, timed or not, include those on the perfect crystal, and any on an element, but not those behind its hull of competing phases."]}}